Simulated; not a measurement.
{"formula": "Mo2NCl8", "space_group": "P2/c", "property": "Bader charges", "method": {"name": "r²SCAN+U+rVV10 (U = 2.7 eV on Mo), with Bader's analysis of the density", "program": "our DFT code", "known_error": "In our tests on over 100 crystals, our DFT code's and VASP's mean charges of an element differed by 0.01 e in the median, and by about 0.3 e at most, in perchlorates, where our DFT code's match a calculation with all the electrons."}, "notes": ["Sites are numbered by element in the order of the structure's list, and are given only where an element's atoms differ by 0.05 e or more.", "A Bader charge is not an oxidation state: in a salt it's usually smaller, and in an alloy it also counts how the atoms share the space.", "Our own script averages the atoms' charges, and gives any maximum of the density on a bond between two like atoms of a non-metal or metalloid to those atoms.", "The remaining notes are on the crystal's structure and ground state.", "A real form can lie above another if it is made at high pressure or temperature. DFT can also misrank two forms, as r²SCAN puts rutile above anatase, and hcp Co above bcc.", "r²SCAN+U+rVV10 can choose the wrong magnetic order, or give one to a crystal that really has none.", "A U can give moments to a compound with one d electron that really has none, as it does the metal SrVO₃, and VO₂, whose ions really pair."], "caution": "The crystal's structure or ground state is in some doubt; see the notes after the results.", "values": {"mean_charges_e": {"Mo": 2.2, "N": -0.86, "Cl": -0.44}, "charges_of_unlike_sites_e": {"Cl1": -0.53, "Cl2": -0.56, "Cl3": -0.42, "Cl4": -0.44, "Cl5": -0.54, "Cl6": -0.4, "Cl7": -0.37, "Cl8": -0.43, "Cl9": -0.38}, "mean_basin_volumes_Å3": {"Mo": 11.3, "N": 14.8, "Cl": 29.3}}, "structure": {"cell": {"a": 10.021, "b": 6.267, "c": 17.819, "beta": 101.96}, "sites": [["Mo", "4g", 0.0598, 0.0486, 0.161], ["Mo", "4g", 0.3916, 0.176, 0.6245], ["N", "4g", 0.2018, 0.0567, 0.6416], ["Cl", "2e", 0, 0.7651, 0.25], ["Cl", "2f", 0.5, 0.0128, 0.25], ["Cl", "4g", 0.053, 0.3657, 0.1002], ["Cl", "4g", 0.1001, 0.1183, 0.9293], ["Cl", "4g", 0.1663, 0.1974, 0.2826], ["Cl", "4g", 0.2841, 0.3232, 0.5118], ["Cl", "4g", 0.3431, 0.4388, 0.7009], ["Cl", "4g", 0.4008, 0.3047, 0.8869], ["Cl", "4g", 0.4112, 0.1555, 0.0771]], "relaxed_in": "r²SCAN+U+rVV10 (U = 2.7 eV on Mo)", "starting_structure": "a measured one from the Crystallography Open Database"}, "ground_state": {"method": "r²SCAN+U+rVV10", "program": "our DFT code", "energy_above_hull_meV_per_atom": 199, "magnetic_order": "antiferromagnetic"}, "notes_on_the_results": {"notes": ["The remaining notes are on the crystal's structure and ground state.", "The crystal's relaxation began in space group Pc with 44 atoms in the primitive cell, and ended within 0.03 Å of the higher symmetry of space group P2/c.", "Another structure of this formula, one built by analogy with a form of W₂NCl₈, in space group P-1, lies 11 meV per atom below the crystal.", "The gap in r²SCAN+U+rVV10 may be too narrow, but a U on Mo or W can also open a gap in a crystal that is really a metal."]}, "run_times": {"this_property": ["Our DFT code, r²SCAN+U+rVV10 single point with Bader charges (88 atoms, 24 k-points, spin-polarised): 5.8 min on 32 vCPUs (AMD EPYC)."]}}